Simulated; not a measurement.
{"material": "amorphous SiO₂/largely crystalline HfO₂ with an oxide layer of 50% Cs and 50% Sc", "family": "dipole layers between amorphous silica and largely crystalline hafnia", "design": {"dopant": "Cs", "codopant": "Sc", "share": 50}, "added_cations_1e14_per_cm2": {"Cs": 3.63, "Sc": 3.63}, "method": "Learned potentials made this structure. NEP89 quenched the two films, and PET-MAD relaxed them, and then, with every mass set to 25 u, melted the middle of the stack at 5000 K, held it at 3200 K for 4.5 ps, cooled it to 1400 K in 9 ps and then to 100 K, and relaxed it. r²SCAN at 500 eV (PAW, Γ point, dipole correction) then relaxed it for up to 12 steps, towards 0.12 eV/Å. Atoms tagged 0 stayed where the potentials put them, and those tagged 2 moved as one body. The undoped stacks' and crystalline oxides' values were calculated beforehand in the DFT code, with the same PAW files. A threshold shift is the vacuum step of a blank, which is the same stack with a layer of HfO₂, less this stack's.", "check_against_measurements": "This method missed its check: for six elements, differences between mean shifts were 0.32 V off, where 0.25 was allowed and predicting no change gives 0.44. That supports a large change's direction, and not its size. The other quantities are unchecked. No measured shift was compared for Cs. Measured with Sc alone, in other stacks: −0.05 V for a whole film of its oxide, with fixed charge taken out (Adachi et al., ECS Transactions 11(4), 157, 2007).", "limits": "There is no silicon channel, gate metal or fixed charge, and the layer was put at the interface by hand. The potentials have no explicit long-range electrostatics. PET-MAD's energies favour large dipoles more than r²SCAN's do, so it probably exaggerates differences between layers. The slab's free faces can set its gap. The melt's height is fixed by an assumed volume for each oxide, which the added thickness mostly repeats.", "note": "This is one small glass. Its step scatters from glass to glass by 0.6 to 1.2 V, depending on the layer, so only the mean of many is a prediction. A state's shares are as the DFT code divides it among the atoms, and another division would give other shares.", "zero_of_the_shifts": "The blank only adds HfO₂ to HfO₂, which should shift nothing, yet its vacuum step lies 0.26 ± 0.05 V from that of the stack with no layer, for an unknown cause. So the zero of these shifts is unsure by about that much, and those from the blank were mostly more negative than the measured ones.", "threshold_shift_of_all_cells_V": {"mean": -1.004, "standard_error": 0.094, "cells": 127, "mean_from_the_stack_with_no_layer": -0.738}, "r2SCAN": {"vacuum_step_hafnia_less_silica_eV": 1.149, "slab_gap_eV": 2.884, "highest_filled_state_shares": {"O": 0.95, "Si": 0.0, "Hf": 0.05, "Sc": 0.0, "Cs": 0.0}, "lowest_empty_state_shares": {"O": 0.67, "Si": 0.28, "Hf": 0.01, "Sc": 0.0, "Cs": 0.04}, "threshold_shift_V": -1.696, "largest_force_left_eV_per_angstrom": 0.087, "dopants": {"Cs": {"effective_coordination_number": 5.25, "oxygen_bond_angstrom": 3.152, "share_of_its_oxygens_on_Si": 0.67, "share_of_its_oxygens_on_Hf": 0.43}, "Sc": {"effective_coordination_number": 5.36, "oxygen_bond_angstrom": 2.097, "share_of_its_oxygens_on_Si": 0.11, "share_of_its_oxygens_on_Hf": 0.89}}, "Si_O_Si_bridges": 44, "oxygens_on_one_Si": 8, "O_O_bonds": 0}, "structure_from_the_learned_potentials": {"cell_angstrom": [10.5, 10.5, 30.0], "elements": "O O Si Si O O O O O Si O O O Si Si Si O O Si O Si O O Si O Si O Si O O O O O O O Si Si O Si O Si Si Si O O O Si Si O Si O O O O Si O O Si O O O O O O Si O O O O O Si O Hf O O O O Hf Hf Hf O O O O O Hf O Hf O Hf O O O O Hf Hf O O Hf O O O Hf Hf Hf O O O O Hf O O Hf O O Hf Hf O O O O O O O O Hf O Hf O O O O Hf O O O Hf Hf O Hf O O Hf O Sc O Cs O Cs O O O Sc Sc Cs O Cs O O Sc", "tags": "0101110001010011111010110011101101100000001000010100000110111011010100112212122211112121211122221212111212221122211211221221111211121221222112121111111111111111", "positions_angstrom": [[4.548, 9.423, 6.448], [9.638, 3.407, 9.613], [1.286, 8.733, 9.057], [0.657, 2.835, 9.743], [2.648, 1.774, 13.649], [4.221, 10.471, 10.188], [8.358, 1.677, 8.618], [8.595, 7.397, 7.911], [8.01, 4.345, 7.723], [5.372, 6.53, 10.085], [7.079, 8.586, 5.958], [0.761, 1.893, 11.039], [4.397, 6.359, 8.835], [4.321, 5.8, 7.338], [5.026, 9.464, 11.188], [3.077, 8.291, 13.417], [8.292, 8.284, 10.4], [6.938, 6.159, 9.782], [0.683, 5.898, 10.104], [0.946, 1.65, 8.6], [8.4, 6.944, 9.513], [2.76, 8.645, 8.369], [6.024, 1.633, 9.861], [3.527, 2.776, 12.775], [8.089, 6.135, 5.732], [7.242, 4.876, 6.379], [6.549, 9.942, 11.611], [4.375, 1.562, 9.898], [3.991, 9.202, 12.403], [6.336, 0.711, 5.476], [5.283, 8.067, 10.463], [2.807, 4.253, 12.625], [6.229, 2.314, 7.515], [4.638, 5.587, 11.206], [1.301, 4.374, 9.686], [0.662, 1.818, 6.989], [0.393, 9.435, 6.382], [3.767, 2.085, 8.45], [6.037, 2.273, 5.918], [2.039, 2.406, 6.413], [8.977, 3.139, 8.187], [6.831, 1.205, 8.516], [0.28, 0.309, 11.261], [0.237, 0.528, 6.083], [6.647, 10.227, 7.895], [4.456, 2.57, 5.777], [3.451, 2.866, 7.032], [8.148, 9.461, 11.518], [1.895, 8.942, 5.94], [3.2, 5.693, 12.022], [9.952, 2.892, 6.904], [6.951, 3.549, 5.406], [3.434, 4.455, 7.315], [9.718, 8.455, 5.789], [8.378, 7.651, 6.324], [4.967, 3.045, 13.54], [3.854, 2.378, 11.19], [3.227, 8.516, 6.795], [9.144, 0.156, 10.963], [1.874, 6.247, 11.198], [3.56, 6.731, 13.229], [3.613, 6.975, 6.468], [1.386, 5.44, 18.958], [4.688, 1.15, 15.315], [6.135, 9.835, 6.398], [9.501, 5.887, 10.252], [0.512, 7.299, 9.233], [8.644, 8.991, 12.975], [0.296, 9.447, 7.995], [5.799, 5.492, 6.772], [4.99, 2.744, 15.2], [1.148, 9.692, 10.382], [1.572, 0.129, 23.064], [5.407, 8.883, 22.585], [9.315, 3.611, 20.875], [0.204, 0.133, 24.537], [1.296, 3.62, 20.957], [9.409, 1.878, 24.164], [1.572, 7.129, 23.063], [9.409, 8.877, 24.167], [3.37, 8.984, 14.844], [9.324, 0.088, 20.438], [3.761, 8.748, 18.901], [1.543, 1.892, 19.06], [5.452, 7.132, 24.543], [7.94, 7.044, 19.371], [8.264, 0.128, 24.593], [5.168, 5.352, 20.48], [2.684, 1.879, 22.78], [0.047, 1.912, 20.433], [3.889, 5.428, 18.727], [4.086, 0.292, 20.317], [0.205, 7.132, 24.538], [8.264, 3.629, 24.591], [4.157, 8.878, 24.168], [6.821, 7.129, 23.069], [9.182, 8.519, 18.762], [0.157, 5.385, 22.58], [2.792, 0.388, 15.231], [7.932, 1.879, 22.781], [1.198, 8.878, 18.722], [9.004, 5.354, 18.902], [8.002, 3.628, 19.434], [1.572, 3.629, 23.063], [5.224, 8.944, 20.387], [8.264, 7.128, 24.594], [5.453, 0.131, 24.542], [7.933, 5.38, 22.78], [9.816, 8.066, 15.645], [5.228, 1.986, 20.404], [7.935, 8.878, 22.781], [5.453, 3.631, 24.543], [4.156, 5.378, 24.169], [6.327, 3.213, 15.997], [4.061, 7.077, 20.76], [4.157, 1.878, 24.17], [7.876, 0.198, 19.047], [6.562, 7.066, 20.872], [0.158, 8.883, 22.581], [5.406, 5.384, 22.586], [1.356, 7.251, 20.904], [0.204, 3.63, 24.536], [3.012, 3.63, 24.591], [6.476, 5.147, 18.822], [2.739, 0.412, 17.141], [2.522, 0.026, 19.046], [6.589, 3.659, 20.945], [6.822, 0.128, 23.07], [9.268, 7.13, 20.828], [6.532, 0.133, 20.891], [4.033, 3.704, 20.862], [3.012, 0.129, 24.592], [2.637, 7.07, 19.357], [0.157, 1.884, 22.578], [2.686, 8.879, 22.777], [1.313, 0.02, 20.871], [9.408, 5.379, 24.165], [6.82, 3.629, 23.069], [5.406, 1.884, 22.585], [10.423, 9.088, 14.028], [6.655, 8.871, 18.947], [3.011, 7.129, 24.59], [10.438, 8.831, 20.45], [2.684, 5.379, 22.779], [10.163, 9.3, 17.089], [1.477, 8.122, 13.292], [9.318, 2.391, 15.934], [0.703, 10.322, 15.451], [1.729, 5.707, 15.745], [8.58, 10.486, 17.181], [9.227, 2.1, 18.841], [6.728, 1.93, 18.977], [5.111, 3.999, 17.539], [2.58, 3.703, 19.401], [7.367, 3.599, 11.728], [0.459, 0.112, 12.812], [6.442, 9.153, 15.543], [3.875, 3.705, 15.941], [4.262, 2.641, 18.647], [10.477, 5.35, 20.487]]}, "structure_after_r2SCAN": {"cell_angstrom": [10.5, 10.5, 30.0], "elements": "O O Si Si O O O O O Si O O O Si Si Si O O Si O Si O O Si O Si O Si O O O O O O O Si Si O Si O Si Si Si O O O Si Si O Si O O O O Si O O Si O O O O O O Si O O O O O Si O Hf O O O O Hf Hf Hf O O O O O Hf O Hf O Hf O O O O Hf Hf O O Hf O O O Hf Hf Hf O O O O Hf O O Hf O O Hf Hf O O O O O O O O Hf O Hf O O O O Hf O O O Hf Hf O Hf O O Hf O Sc O Cs O Cs O O O Sc Sc Cs O Cs O O Sc", "tags": "0101110001010011111010110011101101100000001000010100000110111011010100112212122211112121211122221212111212221122211211221221111211121221222112121111111111111111", "positions_angstrom": [[4.548, 9.423, 6.448], [9.643, 3.4, 9.607], [1.286, 8.733, 9.057], [0.665, 2.838, 9.738], [2.73, 1.773, 13.646], [4.309, 10.441, 10.142], [8.358, 1.677, 8.618], [8.595, 7.397, 7.911], [8.01, 4.345, 7.723], [5.401, 6.496, 10.075], [7.079, 8.586, 5.958], [0.774, 1.906, 11.031], [4.397, 6.359, 8.835], [4.321, 5.8, 7.338], [5.122, 9.444, 11.155], [3.21, 8.254, 13.377], [8.338, 8.245, 10.409], [6.961, 6.121, 9.751], [0.702, 5.89, 10.088], [0.946, 1.65, 8.6], [8.414, 6.919, 9.516], [2.76, 8.645, 8.369], [6.039, 1.666, 9.855], [3.569, 2.771, 12.743], [8.089, 6.135, 5.732], [7.242, 4.876, 6.379], [6.638, 9.928, 11.568], [4.394, 1.545, 9.89], [4.102, 9.185, 12.368], [6.336, 0.711, 5.476], [5.359, 8.04, 10.432], [2.803, 4.223, 12.583], [6.229, 2.314, 7.515], [4.655, 5.543, 11.168], [1.308, 4.373, 9.638], [0.662, 1.818, 6.989], [0.393, 9.435, 6.382], [3.767, 2.085, 8.45], [6.037, 2.273, 5.918], [2.039, 2.406, 6.413], [8.977, 3.139, 8.187], [6.831, 1.205, 8.516], [0.302, 0.318, 11.261], [0.237, 0.528, 6.083], [6.647, 10.227, 7.895], [4.456, 2.57, 5.777], [3.451, 2.866, 7.032], [8.228, 9.429, 11.528], [1.895, 8.942, 5.94], [3.224, 5.655, 11.991], [9.952, 2.892, 6.904], [6.951, 3.549, 5.406], [3.434, 4.455, 7.315], [9.718, 8.455, 5.789], [8.378, 7.651, 6.324], [5.037, 3.088, 13.404], [3.82, 2.341, 11.154], [3.227, 8.516, 6.795], [9.18, 0.139, 10.931], [1.892, 6.222, 11.175], [3.62, 6.68, 13.186], [3.613, 6.975, 6.468], [2.066, 5.346, 18.846], [4.963, 1.112, 15.074], [6.135, 9.835, 6.398], [9.526, 5.861, 10.235], [0.512, 7.299, 9.233], [8.76, 8.949, 12.964], [0.296, 9.447, 7.995], [5.799, 5.492, 6.772], [5.244, 2.714, 15.046], [1.171, 9.703, 10.371], [2.292, 0.025, 22.96], [6.127, 8.779, 22.481], [10.016, 3.512, 20.748], [0.924, 0.029, 24.433], [1.998, 3.537, 20.848], [10.129, 1.775, 24.061], [2.291, 7.025, 22.959], [10.129, 8.774, 24.063], [3.563, 8.872, 14.812], [10.049, 0.009, 20.383], [4.454, 8.656, 18.765], [2.244, 1.795, 18.987], [6.172, 7.028, 24.439], [8.651, 6.959, 19.294], [8.984, 0.025, 24.489], [5.874, 5.239, 20.375], [3.404, 1.775, 22.677], [0.738, 1.828, 20.344], [4.576, 5.322, 18.617], [4.796, 0.186, 20.2], [0.924, 7.028, 24.434], [8.984, 3.526, 24.488], [4.876, 8.774, 24.064], [7.54, 7.025, 22.966], [9.833, 8.495, 18.736], [0.877, 5.281, 22.476], [3.069, 0.321, 15.154], [8.652, 1.776, 22.677], [1.867, 8.771, 18.626], [9.675, 5.265, 18.79], [8.688, 3.518, 19.32], [2.292, 3.525, 22.96], [5.906, 8.838, 20.294], [8.983, 7.024, 24.49], [6.172, 0.027, 24.438], [8.653, 5.276, 22.676], [10.299, 7.933, 15.613], [5.925, 1.891, 20.298], [8.654, 8.775, 22.677], [6.172, 3.527, 24.44], [4.876, 5.275, 24.066], [6.694, 3.147, 15.638], [4.765, 6.977, 20.632], [4.877, 1.774, 24.066], [8.58, 0.099, 19.016], [7.266, 6.933, 20.76], [0.877, 8.78, 22.477], [6.126, 5.28, 22.482], [2.07, 7.149, 20.794], [0.924, 3.527, 24.432], [3.731, 3.526, 24.488], [7.131, 4.952, 18.667], [3.193, 0.271, 17.032], [3.187, -0.08, 18.985], [7.299, 3.554, 20.833], [7.541, 0.024, 22.966], [9.978, 7.024, 20.733], [7.245, 0.027, 20.775], [4.739, 3.599, 20.742], [3.732, 0.025, 24.488], [3.334, 6.971, 19.244], [0.877, 1.78, 22.475], [3.405, 8.776, 22.673], [2.04, -0.097, 20.763], [10.128, 5.275, 24.062], [7.54, 3.526, 22.966], [6.125, 1.781, 22.482], [10.587, 9.061, 14.005], [7.318, 8.753, 18.862], [3.731, 7.025, 24.487], [11.149, 8.73, 20.381], [3.404, 5.276, 22.675], [10.748, 9.204, 17.037], [1.622, 8.212, 13.134], [9.634, 2.223, 15.743], [1.023, 10.273, 15.346], [1.882, 5.454, 15.839], [9.135, 10.355, 17.089], [9.91, 1.97, 18.734], [7.413, 1.816, 18.854], [5.702, 3.918, 17.414], [3.263, 3.602, 19.291], [7.564, 3.433, 11.967], [0.45, 0.175, 12.816], [6.482, 9.179, 16.037], [4.241, 3.641, 15.942], [4.946, 2.517, 18.526], [11.178, 5.246, 20.396]]}, "run_times": ["melt and quench of 2 cells with the learned potential PET-MAD, 64 runs (160 atoms): 2,066 to 4,854 s each on 4 vCPUs (AMD EPYC, Intel Xeon).", "r²SCAN relaxation, 127 runs (160 atoms): 124 to 1,353 s each on 16 vCPUs (AMD EPYC, Intel Xeon).", "HSE06 single point, 4 runs (160 atoms): 469 to 1,361 s each on 16 vCPUs (AMD EPYC, Intel Xeon)."]}